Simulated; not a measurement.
{"formula": "Rb2SnBr4", "space_group": "Cmmm", "property": "band gap", "method": {"name": "HSE06, without phonons or spin–orbit coupling, but for the values that name the coupling", "program": "dft", "known_error": "In our tests on 31 oxides and halides of Zn, Cd, Ga, In, Ge, Sn or Sb, HSE06's gap was nearly always narrower than the measured one, by 0.55 eV on average."}, "notes": ["HSE06's band edges were sought on its k-mesh, at points where the ground state's bands lie at or near their edges, and where its own levels pointed to a narrower gap. So a place that symmetry doesn't fix is usually taken from those bands, and is only rough.", "The change that spin–orbit coupling makes to the gap is from HSE06 made self-consistent with it.", "If this is a halide perovskite, its gap with the coupling is far too narrow: in our tests by 0.5 eV with germanium, and in static cubic cells by 1.1 to 2.1 with tin and 1.5 with lead.", "Coordinates of k are in the reciprocal axes of the conventional cell."], "structure": {"cell": {"a": 10.026, "b": 13.468, "c": 4.494}, "sites": [["Rb", "4e", 0.25, 0.25, 0], ["Sn", "2c", 0.5, 0, 0.5], ["Br", "4g", 0.2979, 0, 0], ["Br", "4j", 0, 0.279, 0.5]], "relaxed_in": "r²SCAN+rVV10", "starting_structure": "a calculated one from the Alexandria database"}, "values": {"band_gap_eV": 3.37, "gap_type": "indirect", "valence_top_at": "near k = (0, 0, 0.37)", "conduction_bottom_at": "zone-boundary point k = (0.5, 0.5, 0)", "least_direct_gap_eV": 3.71, "least_direct_gap_at": "near k = (0.67, 0, 0)", "band_gap_with_spin_orbit_eV": 3.3, "least_direct_gap_with_spin_orbit_eV": 3.64}, "ground_state": {"method": "r²SCAN+rVV10", "program": "dft", "energy_above_hull_meV_per_atom": 63, "band_gap_eV": 2.87, "band_gap_with_spin_orbit_eV": 2.81, "magnetic_order": "none"}, "run_times": {"this_property": ["HSE06 single point with band energies, 2 runs (7 atoms): 5 s (12 k-points, bands at 3 k-points) and 40 s (45 k-points, bands at 7 k-points) on 16 vCPUs (AMD EPYC).", "HSE06+SOC single point with band energies (7 atoms, 12 k-points, bands at 3 k-points): 36 s on 16 vCPUs (AMD EPYC).", "Together these used 22 vCPU-minutes."]}}